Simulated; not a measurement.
{"formula": "Zn2ScO2(PO4)", "space_group": "C2/c", "property": "spin–orbit splittings at the band edges", "method": {"name": "r²SCAN with spin–orbit coupling", "program": "dft", "known_error": "In our tests on 11 semiconductors with no atom heavier than tellurium, r²SCAN's split-off energies were typically 5% under the measured ones (in Carrier and Wei, arXiv:cond-mat/0403409), while its gaps are usually too narrow, and its spin splittings have had only one test against measurement (Sakano et al., arXiv:1205.3005)."}, "notes": ["The bands, and so the gap, were made self-consistent with spin–orbit coupling, with no atom moved.", "The crystal has an inversion, which with time reversal keeps every level twofold, so no band's spins are split.", "The remaining notes are on the crystal's structure and ground state.", "The gap in r²SCAN is typically 20 to 30% too narrow, by our tests."], "caution": "The crystal's structure or ground state is in some doubt; see the notes after the results.", "structure": {"cell": {"a": 12.086, "b": 6.051, "c": 6.545, "beta": 105.5}, "sites": [["Zn", "8f", 0.2383, 0.0975, 0.1521], ["Sc", "4e", 0, 0.8465, 0.25], ["P", "4e", 0, 0.3499, 0.25], ["O", "8f", 0.0123, 0.1895, 0.0756], ["O", "8f", 0.1008, 0.507, 0.323], ["O", "8f", 0.183, 0.0966, 0.8336]], "relaxed_in": "r²SCAN", "starting_structure": "a calculated one from the Alexandria database"}, "values": {"r²SCAN_gap_without_the_coupling_eV": 3.62, "r²SCAN_gap_with_the_coupling_eV": 3.62, "valence_top_at": "Γ", "conduction_bottom_at": "Γ", "valence_spin_splitting_meV": 0, "valence_spin_splitting_coefficient_α_eV_Å": 0, "conduction_spin_splitting_meV": 0, "conduction_spin_splitting_coefficient_α_eV_Å": 0}, "ground_state": {"method": "r²SCAN", "program": "dft", "energy_above_hull_meV_per_atom": 71, "magnetic_order": "none"}, "notes_on_the_results": {"notes": ["Without the coupling, the valence edge at Γ has three levels within 276 meV. With it, the second pair of levels there lies 202 meV lower than the first, and the third 278 meV lower. The closest fit to one threefold level has a split-off energy of 24 meV. That doesn't count as a value, since unrelated levels can fit so small an energy by chance.", "Without the coupling, the conduction edge isn't a threefold level that lies clear of the other bands, so it gets no split-off energy.", "The remaining notes are on the crystal's structure and ground state.", "The crystal's relaxation moved far from the starting structure."]}, "run_times": {"this_property": ["r²SCAN+SOC single point with band energies (20 atoms, 48 k-points, with a search for the band edges over many further k-points): 17 s on 16 vCPUs (AMD EPYC)."]}}